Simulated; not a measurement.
{"formula": "Ca4BiPO", "space_group": "I4mm", "property": "surface energy and band edges", "of": {"face": "(1 0 3)", "terminations": ["Ca, with Ca at 0.20 Å and BiO at 1.46 Å beneath it as cut", "Ca, with P at 1.30 Å beneath it as cut"]}, "method": {"name": "r²SCAN on a slab", "program": "dft"}, "notes": ["The cut parts a slightly buckled plane of atoms, and a face that ends in the whole plane can have very different values.", "The cut breaks 12.3 Ca–Bi (3.20 to 3.34 Å), 6.1 Ca–P (3.05 to 3.28 Å) and 2.0 Ca–O (2.30 Å) bonds per nm², for the two new faces together.", "The slab's two sides differ, so its energy and stress are their means, and any pair of numbers is in the order of the terminations.", "The slab is bare and stoichiometric. A learned potential (PET-OMat) chose its cut.", "The values leave out spin–orbit coupling.", "The remaining notes are on the crystal's structure and ground state.", "Without spin–orbit coupling, the gap in r²SCAN of a compound of Pb, Bi or Po can be far wider than the real one, as it is in PbTe and Bi₂Te₃.", "With spin–orbit coupling a gap in r²SCAN is usually too narrow, so it needn't be nearer the real one than the gap without."], "caution": "Some of these results are doubtful; see the notes after them.", "values": {"mean_surface_energy_J_per_m2": null, "ionisation_energy_eV": null, "electron_affinity_eV": null}, "structure": {"cell": {"a": 4.585, "c": 16.238}, "sites": [["Ca", "2a", 0, 0, 0], ["Ca", "2a", 0, 0, 0.3528], ["Ca", "4b", 0, 0.5, 0.1549], ["Bi", "2a", 0, 0, 0.8031], ["P", "2a", 0, 0, 0.5308], ["O", "2a", 0, 0, 0.1409]], "relaxed_in": "r²SCAN", "starting_structure": "a calculated one from the Open Quantum Materials Database", "slab": {"atoms": 42, "thickness_A": 21.0, "surface_cell": {"a": 4.59, "b": 10.89, "gamma": 102.2}}}, "ground_state": {"method": "r²SCAN", "program": "dft", "energy_above_hull_meV_per_atom": 7, "magnetic_order": "none"}, "notes_on_the_results": {"notes": ["As cut, the slab has an electric field inside, from a polar cut or from charge that passes between its sides, and it wasn't relaxed. Another termination of this face needn't have one. Such a field tilts a slab's levels, and makes its energy depend on its thickness. So its figures are unreliable, and none is given as a value."], "on_the_method": {"known_error": "None applies, since it gives no value."}}, "run_times": {"this_property": ["The learned potential PET-OMat, first guess at the structure, which DFT may not use (7 atoms): 7 s on 4 vCPUs (AMD EPYC).", "The learned potential PET-OMat, screening and relaxations of candidate slabs, 6 runs (at most 128 atoms): from 41 s (1 face) to 3.0 min (13 faces) on 16 vCPUs, summing to 7.0 min.", "r²SCAN single point, 15 runs: from 11 s (7 atoms, 75 k-points) to 4.2 min (7 atoms, 1,386 k-points) on 4 vCPUs (Intel Xeon), summing to 19 min.", "r²SCAN single point, 26 runs: from 17 s (42 atoms, 12 k-points, cell with vacuum) to 8.9 min (84 atoms, 30 k-points, cell with vacuum) on 16 vCPUs, summing to 56 min.", "r²SCAN relaxation in a fixed cell, 7 runs (cell with vacuum): from 27 s (28 atoms, 6 k-points, 5 steps) to 3.3 min (56 atoms, 24 k-points, 6 steps) on 16 vCPUs, summing to 8.1 min.", "r²SCAN single point with band energies, 2 runs (12 k-points, cell with vacuum): 39 s (42 atoms, bands at 20 k-points) and 6.7 min (84 atoms, bands at 14 k-points) on 16 vCPUs.", "r²SCAN single point with band energies, 2 runs (7 atoms, bands at 1 k-point): 8 s (75 k-points) and 18 s (147 k-points) on 4 vCPUs (Intel Xeon).", "HSE06 single point with band energies (7 atoms, 147 k-points, bands at 2 k-points): 16 s on 16 vCPUs (Intel Xeon).", "HSE06 single point, 3 runs (cell with vacuum): from 18 s (28 atoms, 4 k-points) to 3.8 min (56 atoms, 4 k-points) on 16 vCPUs, summing to 7.5 min.", "Together these used 24 vCPU-hours.", "These runs were for 10 cuts of its faces together."]}}